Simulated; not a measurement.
{"formula": "LiAm2RuO6", "space_group": "P2_1/c", "property": "orbital make-up of the electronic states", "method": {"name": "r²SCAN, with Löwdin's projections of the states", "program": "our DFT code", "known_error": "In our tests on 61 crystals, our DFT code and VASP agreed within 0.05 eV on a centre and 1 point on a share nine times in ten, but another choice of orbitals often changes a share by 10 to 60% of itself, and typically moves a centre by 0.1 eV, or by 0.3 for an early metal's d and 0.7 for a metal's p."}, "notes": ["Our DFT code projects the states on free atoms' orbitals, made orthogonal by Löwdin's method, and our own script averages over energy, so counts and shares are approximate.", "A shell's centre is the mean energy of the middle 80% of its filled states, over all its element's atoms, and its marks are the means around their 10% and 90% points. Its count includes its share of the bonds, so a formally empty shell has one too.", "What a shell has below the lowest energy that is counted, as in the 2s bands of N, O and F, is left out, so its count can be short.", "Energies are from the valence-band top, and states are counted down to −12 eV. A shell may have gaps between its marks, so its centre is a mean and needn't be a level. Weight in a distant band can pull a mark far out, and the centre too.", "In reality the 5f states of Am are much changed by spin–orbit coupling and by correlation, which are left out, so their figures are only a rough guide.", "The shares of the highest filled and the lowest empty state are means over any states that are degenerate with them. Those within 0.3 eV can differ, since a flatter band nearby can outweigh that state.", "The rest of the states lies in shells that aren't named, such as most elements' outer s, or in no orbital, as between the atoms. Most metals' empty p shells aren't projected on, so their neighbours' counts and shares take in part of that weight.", "The d shell of Am is wide enough to take in part of the neighbours' states, so its weight in the filled states can be too high.", "The remaining notes are on the crystal's structure and ground state.", "Nearly all the compounds of Am from which the hull is built are copies of like elements' compounds, so a missing competing phase is likelier than usual.", "A partly filled 5f shell has several states in r²SCAN, and a calculation can end in one that is up to 0.1 eV per atom above the lowest, with another gap and another ranking of the magnetic orders. In our tests against measurement, r²SCAN bound trivalent americium too weakly, by about 0.8 eV for each Am atom, and tetravalent by 0.4. So it can make americium divalent where it really isn't.", "The ground state's moments on americium are the spins alone, without the orbital moments that spin–orbit coupling brings. In trivalent americium, the usual kind, the orbital moment cancels the spin, so americium may really have no moment.", "r²SCAN puts the filled 5f levels of americium too high and the empty ones too low, so the real gap may be much wider than r²SCAN's, as it was by 1.5 to 2 eV in our tests of three dioxides.", "The magnetic orders were compared without spin–orbit coupling, which is strong on Ru, and can change which is lowest.", "r²SCAN can choose the wrong magnetic order, or give one to a crystal that really has none."], "values": {"filled_shells": {"Am 6d": {"electrons_per_atom": 1.2, "centre_eV": -4.6, "lower_mark_eV": -6.4, "upper_mark_eV": -2.2}, "Am 5f": {"electrons_per_atom": 6.1, "centre_eV": -0.94, "lower_mark_eV": -2.9, "upper_mark_eV": -0.3}, "Ru 4d": {"electrons_per_atom": 5.7, "centre_eV": -4.62, "lower_mark_eV": -6.6, "upper_mark_eV": -1.0}, "O 2p": {"electrons_per_atom": 4.8, "centre_eV": -3.92, "lower_mark_eV": -6.2, "upper_mark_eV": -1.9}}, "shares_within_0.3_eV_of_the_valence_band_top_percent": {"Am 5f": 78, "O 2p": 15, "Ru 4d": 3, "Am 6d": 1, "the rest": 2}, "shares_within_0.3_eV_of_the_conduction_band_bottom_percent": {"Am 5f": 62, "Ru 4d": 21, "O 2p": 13, "Am 6d": 3, "the rest": 2}, "shares_of_the_highest_filled_state_percent": {"Am 5f": 76, "O 2p": 22, "the rest": 2}, "shares_of_the_lowest_empty_state_percent": {"Am 5f": 41, "Ru 4d": 41, "O 2p": 12, "Am 6d": 4, "the rest": 1}, "other_spins_edge_below_the_valence_band_top_eV": 0.78, "other_spins_edge_above_the_conduction_band_bottom_eV": 2.53, "top_and_bottom_have_opposite_spins": false}, "structure": {"cell": {"a": 5.37, "b": 5.781, "c": 9.214, "beta": 125.02}, "sites": [["Li", "2a", 0, 0, 0], ["Am", "4e", 0.2397, 0.0734, 0.7494], ["Ru", "2d", 0.5, 0, 0.5], ["O", "4e", 0.1455, 0.1732, 0.4544], ["O", "4e", 0.2804, 0.7044, 0.4496], ["O", "4e", 0.3489, 0.0334, 0.2496]], "relaxed_in": "r²SCAN", "starting_structure": "a guess, made by putting other elements into another crystal's structure, with its cell estimated from like compounds, by learned potentials and a fit to DFT's volumes"}, "ground_state": {"method": "r²SCAN", "program": "our DFT code", "energy_above_hull_meV_per_atom": 25, "magnetic_order": "ferrimagnetic"}, "run_times": {"this_property": ["Our DFT code, r²SCAN single point with density of states (20 atoms, 210 k-points, 880-point k-mesh for the density of states, spin-polarised): 3.7 min on 16 vCPUs (Intel Xeon)."]}}